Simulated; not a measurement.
{"formula": "Ba2Pd4Zn3Sn", "space_group": "P-4m2", "property": "relaxed structure and formation energy", "method": {"name": "r²SCAN", "program": "dft", "known_error": "On alloys and other crystals with few anions or none in our tests, it missed measured formation enthalpies by 0.05 eV per atom and volumes by 1.5% on average. Its competing phases and elements may have used any of our builds. Put on one zero, their energies agreed within 0.13 meV per atom in nine of ten, but about one magnetic run in fifty ended in another state."}, "notes": ["A learned potential took the relaxation's first steps, and DFT finished it. No distortion of lower symmetry was looked for, except any that an order of spins or orbitals brings, so the crystal may be unstable against one.", "The values with spin–orbit coupling rest on a further run, with no atom moved. All the others leave it out.", "The hull is built from a list of measured and predicted phases of these elements, in the same method. Most of those were relaxed by a learned potential and then loosely by DFT, which in a few left the potential's cell as it was.", "In our tests the cohesive energies of 22 transition metals missed by 0.4 eV per atom on average, and a compound carries its elements' errors in proportion.", "The states at the Fermi level are averaged over about 0.1 eV.", "A label such as Pd1 counts that element's sites, in the structure's order.", "Our list of phases has no other structure of this formula, so none was compared.", "r²SCAN puts grey tin, the reference for Sn, about 0.1 eV per atom too far below white tin, the metal (against the real difference in Mehl et al., arXiv:2010.07168). So a metal's formation energy can be about 0.1 eV too high for each Sn atom, as our fit to measured intermetallics also finds, with a wide scatter. That changes its energy above the hull only where elemental Sn is a competing phase."], "values": {"formation_energy_eV_per_atom": -0.574, "energy_above_hull_meV_per_atom": 108, "cohesive_energy_eV_per_atom": 3.39, "band_gap_eV": 0.0, "states_at_fermi_level_per_eV_per_atom": 0.5, "unenhanced_sommerfeld_coefficient_mJ_per_K2_per_mol_of_atoms": 1.19, "density_g_per_cm3": 7.72, "volume_Å3_per_atom": 21.83, "magnetic_order": "none", "formation_energy_with_spin_orbit_eV_per_atom": -0.571, "band_gap_with_spin_orbit_eV": 0.0, "states_at_fermi_level_with_spin_orbit_per_eV_per_atom": 0.5, "dimensions_of_bonding": 3, "is_polar": false, "nearest_neighbours_Å": {"Pd–Zn": 2.59, "Pd–Sn": 2.67, "Ba–Pd": 3.39}, "neighbours": {"Ba": "8 Pd (4 at 3.39 and 4 at 3.49 Å), 6 Zn (4 at 3.44 and 2 at 3.61 Å) and 2 Sn at 3.61 Å", "Pd1 and Pd2": "4 Zn at 2.59 Å, 4 Pd at 3.20 Å and 4 Ba at 3.39 Å", "Pd3": "3 Zn (1 at 2.65 and 2 at 2.67 Å), 2 Sn at 2.67 Å and 4 Ba at 3.49 Å", "Zn1": "4 Pd at 2.67 Å, 4 Sn at 3.20 Å and 4 Ba at 3.61 Å [distorted cuboctahedron]", "Zn2": "5 Pd (4 at 2.59 and 1 at 2.65 Å) and 4 Ba at 3.44 Å", "Sn": "4 Pd at 2.67 Å, 4 Zn at 3.20 Å and 4 Ba at 3.61 Å"}, "lowest_mixture_of_other_formulas": [{"formula": "BaPd3Zn2", "space_group": "P6/mmm", "share_of_atoms": 0.6, "formation_energy_eV_per_atom": -0.656, "structure_is_from": "Alexandria"}, {"formula": "BaSn", "space_group": "Cmcm", "share_of_atoms": 0.2, "formation_energy_eV_per_atom": -0.846, "structure_is_from": "the Materials Project"}, {"formula": "PdZn", "space_group": "P4/mmm", "share_of_atoms": 0.2, "formation_energy_eV_per_atom": -0.596, "structure_is_from": "the Materials Project"}], "energy_above_that_mixture_meV_per_atom": 108}, "structure": {"cell": {"a": 4.524, "c": 10.669}, "sites": [["Ba", "2g", 0, 0.5, 0.2367], ["Pd", "1a", 0, 0, 0], ["Pd", "1b", 0.5, 0.5, 0], ["Pd", "2g", 0, 0.5, 0.6324], ["Zn", "1c", 0.5, 0.5, 0.5], ["Zn", "2g", 0, 0.5, 0.8809], ["Sn", "1d", 0, 0, 0.5]], "relaxed_in": "r²SCAN", "before_relaxation": {"source": "a calculated one from the Alexandria database", "space_group": "P-4m2", "cell": {"a": 4.611, "c": 10.614}, "sites": [["Ba", "2g", 0, 0.5, 0.2358], ["Pd", "1a", 0, 0, 0], ["Pd", "1b", 0.5, 0.5, 0], ["Pd", "2g", 0, 0.5, 0.6309], ["Zn", "1c", 0.5, 0.5, 0.5], ["Zn", "2g", 0, 0.5, 0.8828], ["Sn", "1d", 0, 0, 0.5]]}}, "notes_on_the_results": {"notes": ["The formation energy is relative to bcc Ba, fcc Pd (ferromagnetic in r²SCAN, unlike the real metal; the moments lower that metal by about 10 meV per Pd atom), hcp Zn and grey Sn.", "No lower state came from starting with parallel or opposed spins."]}, "run_times": {"relaxation_and_ground_state": ["The learned potential PET-MAD, first guess at the structure, which DFT may not use (10 atoms): 14 s on 4 vCPUs (AMD EPYC).", "r²SCAN single point, 8 runs: from 10 s (10 atoms, 75 k-points, spin-polarised) to 42 s (20 atoms, 72 k-points, spin-polarised, light settings) on 4 vCPUs (AMD EPYC), summing to 2.9 min.", "r²SCAN single point, 2 runs (20 atoms, 72 k-points, spin-polarised, light settings): 19 to 22 s each on 16 vCPUs (AMD EPYC).", "r²SCAN relaxation (10 atoms, 192 k-points, 6 steps): 12 s on 16 vCPUs (AMD EPYC).", "r²SCAN single point with band energies (10 atoms, 196 k-points, bands at 121 k-points): 18 s on 16 vCPUs (AMD EPYC).", "r²SCAN single point with density of states (10 atoms, 147 k-points, 1,176-point k-mesh for the density of states): 17 s on 16 vCPUs (Intel Xeon).", "r²SCAN+SOC single point with density of states (10 atoms, 147 k-points, 1,176-point k-mesh for the density of states): 46 s on 16 vCPUs (AMD EPYC).", "Together these used 48 vCPU-minutes."]}}